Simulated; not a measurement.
{"formula": "FeSe2", "space_group": "Pa-3", "property": "vacancy", "of": {"defect": "Se vacancy", "charge": 0}, "method": {"name": "r²SCAN supercell, relaxed in a fixed cell", "program": "dft", "known_error": "In 25 pure metals the vacancy's energy was 0.3 eV from the measured one on average and up to 1.1 eV off, and five vacancies other than O's in compounds with a gap were 0.2 to 1.1 eV too low; no alloy or metallic compound was checked, and of magnetic compounds only two oxides, whose O vacancies were 0.3 and 0.9 eV too high."}, "notes": ["It is in a supercell of 72 atoms that repeats every 10.0 Å.", "Only the neutral defect was calculated, though in a crystal with a gap a charged one may cost less.", "The remaining notes are on the crystal's structure and ground state.", "A real form can lie above another if it is made at high pressure or temperature. DFT can also misrank two forms, as r²SCAN puts rutile above anatase, and hcp Co above bcc."], "caution": "Some of these results are doubtful; see the notes after them.", "values": {"formation_energy_with_its_atom_put_in_its_element_eV": 2.79, "the_same_with_no_atom_moved_eV": 3.16, "element_as": "trigonal Se (space group P3_121)", "change_of_net_moment_muB": 4.0}, "structure": {"cell": {"a": 5.771}, "sites": [["Fe", "4a", 0, 0, 0], ["Se", "8c", 0.3775, 0.3775, 0.3775]], "relaxed_in": "r²SCAN", "starting_structure": "a calculated one from the Materials Project"}, "ground_state": {"method": "r²SCAN", "program": "dft", "energy_above_hull_meV_per_atom": 52, "magnetic_order": "none"}, "notes_on_the_results": {"notes": ["Relaxing moves the nearest atoms: 3 Fe by 0.06 Å outwards on average; 1 Se by 0.28 Å inwards.", "The crystal's gap in r²SCAN is 0.46 eV, and the vacancy leaves 6.0 electrons in it, about 0.2 eV above the valence band.", "A learned potential (PET-OMat) gave DFT its first guess, and found no other low minimum by pushing the atoms around this vacancy.", "The crystal lies above a mixture that has elemental Se, so Se's chemical potential in it may be above the element's, which would raise the energy by as much.", "The remaining notes are on the crystal's structure and ground state.", "Another structure of this formula, a measured one (COD 9017436) in space group Pnnm, lies 31 meV per atom below the crystal.", "In r²SCAN, a gap as narrow as this crystal's is often half the real one, or less."]}, "run_times": {"this_property": ["The learned potential PET-OMat, relaxations of a supercell with a vacancy (71 atoms, 1 defect position): 46 s on 16 vCPUs (AMD EPYC).", "r²SCAN relaxation in a fixed cell, 3 runs (12 k-points): from 97 s (72 atoms, 4 steps) to 6.7 min (71 atoms, spin-polarised, 6 steps) on 16 vCPUs (Intel Xeon), summing to 11 min.", "r²SCAN single point, 4 runs (71 atoms, spin-polarised): from 4.8 min (12 k-points) to 15 min (45 k-points) on 16 vCPUs (Intel Xeon), summing to 32 min.", "r²SCAN single point, 2 runs (12 atoms): 21 s (72 k-points) and 46 s (270 k-points) on 4 vCPUs (Intel Xeon).", "Together these used 12 vCPU-hours.", "Its runs, timed or not, include those on the perfect crystal, but not any shared ones behind its element's energy."]}}